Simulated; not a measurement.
{"formula": "Rb2In2As2O", "space_group": "C2/m", "property": "relaxed structure and formation energy", "method": {"name": "r²SCAN+rVV10", "program": "dft", "known_error": "On compounds with a large volume per atom in our tests, it missed measured formation enthalpies by 0.06 eV per atom and volumes by 1.7% on average. Its competing phases and elements may have used any of our builds. Put on one zero, their energies agreed within 0.13 meV per atom in nine of ten, but about one magnetic run in fifty ended in another state."}, "notes": ["A learned potential took the relaxation's first steps, and DFT finished it. No distortion of lower symmetry was looked for, except any that an order of spins or orbitals brings, so the crystal may be unstable against one.", "The hull is built from a list of measured and predicted phases of these elements, in the same method. Most of those were relaxed by a learned potential and then loosely by DFT, which in a few left the potential's cell as it was.", "The formation energy is relative to bcc Rb, fcc In, grey As and O₂ molecules.", "Our list of phases has no other structure of this formula, so none was compared.", "The gap of an oxide of Zn, Cd, In or tetravalent Sn in r²SCAN+rVV10 is often half the real one."], "values": {"formation_energy_eV_per_atom": -0.929, "energy_above_hull_meV_per_atom": 0, "cohesive_energy_eV_per_atom": 3.2, "band_gap_eV": 1.28, "gap_is_direct": true, "least_direct_gap_eV": 1.28, "density_g_per_cm3": 4.98, "volume_Å3_per_atom": 27.0, "magnetic_order": "none", "dimensions_of_bonding": 3, "is_polar": false, "nearest_neighbours_Å": {"In–O": 2.08, "In–As": 2.67, "Rb–O": 3.05}, "neighbours": {"Rb": "2 O at 3.05 Å (89° apart), 5 As (1 at 3.51, 2 at 3.61 and 2 at 3.70 Å) and 4 In (2 at 3.64 and 2 at 3.75 Å)", "In": "1 O at 2.08 Å and 3 As (2 at 2.67 and 1 at 2.74 Å) [InOAs₃ tetrahedron, angles 103 to 116°]", "As": "3 In (2 at 2.67 and 1 at 2.74 Å) and 5 Rb (1 at 3.51, 2 at 3.61 and 2 at 3.70 Å)", "O": "2 In at 2.08 Å (180° apart) and 4 Rb at 3.05 Å"}, "shortest_distances_of_other_pairs_Å": {"In–In": 3.38, "Rb–Rb": 3.93}, "lowest_mixture_of_other_formulas": [{"formula": "RbInAs", "space_group": "C2/m", "share_of_atoms": 0.571, "formation_energy_eV_per_atom": -0.563, "structure_is_by_analogy": true}, {"formula": "Rb3AsO4", "space_group": "Pnma", "share_of_atoms": 0.191, "formation_energy_eV_per_atom": -1.907, "structure_is_by_analogy": true}, {"formula": "InAs", "space_group": "F-43m", "share_of_atoms": 0.143, "formation_energy_eV_per_atom": -0.36, "structure_is_from": "the Materials Project"}, {"formula": "RbInO2", "space_group": "R-3m", "share_of_atoms": 0.095, "formation_energy_eV_per_atom": -1.812, "structure_is_by_analogy": true}], "energy_above_that_mixture_meV_per_atom": -20}, "structure": {"cell": {"a": 12.992, "b": 4.281, "c": 7.939, "beta": 121.1}, "sites": [["Rb", "4i", 0.4474, 0, 0.6915], ["In", "4i", 0.178, 0, 0.0694], ["As", "4i", 0.1924, 0, 0.7365], ["O", "2a", 0, 0, 0]], "relaxed_in": "r²SCAN+rVV10", "before_relaxation": {"source": "a calculated one from the Alexandria database", "space_group": "C2/m", "cell": {"a": 13.234, "b": 4.348, "c": 8.233, "beta": 121.11}, "sites": [["Rb", "4i", 0.4445, 0, 0.6921], ["In", "4i", 0.1775, 0, 0.0664], ["As", "4i", 0.1928, 0, 0.7419], ["O", "2a", 0, 0, 0]]}}, "notes_on_the_results": {"notes": ["Through its 3 As and 1 O, In shares edges with 2 In, and corners with 3 In (In–O/As–In 107 to 180°). That count leaves out Rb.", "The relaxed crystal is itself among the listed phases, one from Alexandria.", "No moments survive from a start with parallel spins.", "The band gap is direct, at Γ."]}, "run_times": {"relaxation_and_ground_state": ["The learned potential PET-MAD, first guess at the structure, which DFT may not use (7 atoms): 16 s on 4 vCPUs (AMD EPYC).", "r²SCAN+rVV10 single point, 2 runs (7 atoms): 9 s (48 k-points, spin-polarised) and 10 s (225 k-points) on 4 vCPUs.", "r²SCAN+rVV10 relaxation (7 atoms, 48 k-points, 6 steps): 16 s on 4 vCPUs (AMD EPYC).", "r²SCAN+rVV10 single point with band energies, 2 runs (7 atoms, 48 k-points): 10 s (bands at 5 k-points) and 13 s (bands at 105 k-points) on 4 vCPUs.", "Together these used 4.9 vCPU-minutes."]}}